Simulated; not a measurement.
{"formula": "CoGa2IrO8", "space_group": "Cmmm", "property": "magnetic moments under pressure", "method": {"name": "r²SCAN+U (U = 2.3 eV on Co), from cells of slightly less and more volume with the shape and atoms relaxed, at 0 K", "program": "dft", "known_error": "In our tests of r²SCAN on three strongly magnetic metals, the net moment's fall with pressure was within 12% of the measured one in two of them, but three times too small in YFe₂, and in 29 crystals whose d ln m/d ln V was 1 or more, another meta-GGA found no magnetic order in half, and typically differed by a factor of two in the rest."}, "notes": ["The values leave out spin–orbit coupling.", "The remaining notes are on the crystal's structure and ground state.", "r²SCAN+U can choose the wrong magnetic order, or give one to a crystal that really has none."], "caution": "The crystal's structure or ground state is in some doubt; see the notes after the results.", "structure": {"cell": {"a": 6.202, "b": 6.411, "c": 5.959}, "sites": [["Co", "2a", 0, 0, 0], ["Ga", "4l", 0, 0.5, 0.2404], ["Ir", "2d", 0, 0, 0.5], ["O", "4g", 0.2941, 0, 0], ["O", "4h", 0.303, 0, 0.5], ["O", "8n", 0, 0.1878, 0.2456]], "relaxed_in": "r²SCAN+U (U = 2.3 eV on Co)", "starting_structure": "a calculated one from the Alexandria database"}, "values": {"log_moment_slope_with_log_volume": 1.1, "hydrostatic_bulk_modulus_GPa": 215}, "ground_state": {"method": "r²SCAN+U", "program": "dft", "energy_above_hull_meV_per_atom": 84, "magnetic_order": "antiferromagnetic"}, "notes_on_the_results": {"notes": ["With 2% less and more volume (steps of 0.02 in ln V), and the shape and atoms relaxed, in the same magnetic order, the pressure changes by +4.57 and −4.03 GPa, which is a bulk modulus of 215 GPa. Each 1% of volume changes a by 0.29%, b by 0.55% and c by 0.16%.", "The integral of the spin density's size, which is 0.18 μB per atom, changes by −2.08% when squeezed and by +2.31% when stretched, so d ln m/d ln V is 1.10.", "The remaining notes are on the crystal's structure and ground state.", "The crystal comes out as a metal with its U, which suits insulators: a U favours moments, and an order of charges or orbitals that would open a gap can be missed."]}, "run_times": {"this_property": ["r²SCAN+U relaxation in a fixed cell, 6 runs (24 atoms, 360 k-points, spin-polarised): from 32 s (3 steps) to 85 s (4 steps) on 16 vCPUs, summing to 6.8 min."]}}